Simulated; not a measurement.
{"formula": "Pt5InP", "space_group": "P4/mmm", "property": "surface energy and work function", "of": {"face": "(1 0 0)", "termination": "half a plane of Pt2In, with Pt3P at 1.98 Å beneath it as cut"}, "method": {"name": "r²SCAN on a slab", "program": "dft", "known_error": "In our r²SCAN tests, work functions were 0.2 eV too low on average and up to 0.7 (37 faces of 16 crystals), and five elements' mean surface energies within 21% of measurement; compounds' are untested."}, "notes": ["The surface stress is rough: in our test on one face of a metal, it went from 0.8 to 1.9 N/m with the mesh and the thickness.", "The cut leaves half of one plane on each side, and a face that ends in a whole plane can have very different values.", "The cut breaks 21.6 Pt–In (2.80 to 2.88 Å), 21.6 Pt–Pt (2.80 to 2.88 Å) and 7.2 Pt–P (2.44 Å) bonds per nm², for the two new faces together.", "The slab is bare and stoichiometric. A learned potential (PET-OMat) chose its cut and starting positions, from which r²SCAN relaxed it. A reconstruction may have been missed, and no other thickness was tried.", "The values leave out spin–orbit coupling."], "structure": {"cell": {"a": 3.963, "c": 7.025}, "sites": [["Pt", "1a", 0, 0, 0], ["Pt", "4i", 0, 0.5, 0.2977], ["In", "1c", 0.5, 0.5, 0], ["P", "1b", 0, 0, 0.5]], "relaxed_in": "r²SCAN", "starting_structure": "a calculated one from the Materials Project", "slab": {"atoms": 56, "thickness_A": 15.9, "surface_cell": {"a": 7.03, "b": 7.93, "gamma": 90.0}}}, "values": {"surface_energy_J_per_m2": 1.79, "work_function_eV": 4.71, "tensile_surface_stress_averaged_over_directions_N_per_m": 1.4, "outer_atoms_move_out_from_slab_middle_A": {"Pt": -0.26, "In": -0.12}}, "ground_state": {"method": "r²SCAN", "program": "dft", "energy_above_hull_meV_per_atom": 0, "magnetic_order": "none"}, "notes_on_the_results": {"notes": ["Another cut of this face gives 1.74 J/m², as the mean of its two sides."]}, "run_times": {"this_property": ["The learned potential PET-OMat, first guess at the structure, which DFT may not use (7 atoms): 12 s on 4 vCPUs (AMD EPYC).", "The learned potential PET-OMat, screening and relaxations of candidate slabs, 3 runs (at most 112 atoms): from 38 s (1 face) to 3.1 min (13 faces) on 16 vCPUs (AMD EPYC), summing to 4.5 min.", "r²SCAN relaxation in a fixed cell, 5 runs (cell with vacuum): from 19 s (28 atoms, 49 k-points, 4 steps) to 3.0 min (56 atoms, 30 k-points, 6 steps) on 16 vCPUs (AMD EPYC), summing to 7.3 min.", "r²SCAN single point, 8 runs: from 14 s (14 atoms, 10×10×10 k-mesh) to 2.5 min (56 atoms, 56 k-points, cell with vacuum) on 16 vCPUs (AMD EPYC), summing to 7.4 min.", "r²SCAN single point, 2 runs (7 atoms): 41 s (1,904 k-points) and 63 s (1,862 k-points) on 4 vCPUs (AMD EPYC).", "Together these used 5.2 vCPU-hours.", "These runs were for 5 cuts of its faces together."]}}